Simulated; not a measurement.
{"formula": "Sr3RhGe3", "space_group": "Cmcm", "property": "optical response and colour of a metal", "method": {"name": "r²SCAN", "program": "dft", "known_error": "In our tests on 21 metals, its reflectance near 633 nm missed the measured one by 4 percentage points in the median, but by 19 to 28 in copper, TiN and AuAl₂, and in an earlier test by 38 in VN."}, "notes": ["The spectrum is that of independent particles, without local fields or spin–orbit coupling. The free electrons' damping isn't calculated, but taken as 0.1 eV. The transitions between bands are smeared by 0.1 eV, and their lifetimes, which would smooth peaks and dips, are left out.", "A reflectance is a flat surface's at normal incidence, and the colour is that of its mirror reflection in daylight. They and ε are means over polarisations. The film is free-standing and has that mean ε, and the sunlight is AM1.5G. The sphere is far smaller than the wavelength, and a value for a range is a mean over photon energy. The dip is the lowest clear local minimum from 390 to 750 nm, and its place is only rough.", "The lowest plasmon is taken as the first energy at which ε₁ rises through zero with an ε₂ under 2, or under 5 if that zero is sharp. The strongest peak of energy loss can lie far higher. Over 8 eV ε₁ often grazes zero, so the plasmon can be many eV wide, and another zero could have counted. Its energy hasn't been tested against measurement."], "structure": {"cell": {"a": 4.391, "b": 11.331, "c": 14.137}, "sites": [["Sr", "4c", 0, 0.0115, 0.25], ["Sr", "8f", 0, 0.2715, 0.602], ["Rh", "4a", 0, 0, 0], ["Ge", "4c", 0, 0.3087, 0.25], ["Ge", "8f", 0, 0.4402, 0.0854]], "relaxed_in": "r²SCAN", "starting_structure": "a calculated one from the Alexandria database"}, "values": {"unscreened_plasma_energy_of_free_electrons_eV": 2.43, "least_unscreened_plasma_energy_over_polarisations_eV": 1.02, "polarisation_of_plasmon_and_onset": "along a", "lowest_plasmon_eV": 13.03, "interband_onset_eV": null, "reflectance_percent": {"450 nm": 40, "550 nm": 47, "633 nm": 49, "650 nm": 48}, "permittivity_at_633_nm": {"ε1": 4.1, "ε2": 16}, "dip_in_reflectance": {"wavelength_nm": 410, "reflectance_percent": 38}, "interband_ε2": {"0.5 eV": 14, "0.75 eV": 16, "1 eV": 17, "1.25 eV": 19, "1.5 eV": 18, "2 eV": 16, "3 eV": 10, "5 eV": 6.4}, "colour_CIELAB": {"L*": 74, "a*": 1, "b*": 8, "C*": 8}, "sunlight_absorbed_by_an_opaque_piece_percent": 53, "daylight_through_a_10_nm_film_percent": 32, "width_of_hyperbolic_range_eV": 0.26, "absorption_of_a_small_sphere_in_water_um2_per_um3": {"400 to 700 nm": 18, "700 to 1350 nm": 5.2}, "mean_interband_ε2_from_800_to_2500_nm": 17}, "ground_state": {"method": "r²SCAN", "program": "dft", "energy_above_hull_meV_per_atom": 120, "magnetic_order": "none"}, "notes_on_the_results": {"notes": ["The free electrons' plasma energy is 2.43 eV (3.4 along a, 1.0 along b and 2.2 along c). The plasmon is given for light polarised along a, where the crystal conducts best. That polarisation's ε₁ first rises through zero at 0.73 eV, but with an ε₂ of 16 that is too damped to count as a plasmon. The lowest zero that is sharp, or has little loss, is the plasmon at 13.03 eV.", "Up to 8 eV, the mean ε₂ of the transitions between bands has a local peak of 19 at 1.3 eV. For light polarised along a, the ε₂ of the transitions between bands is already over 1 at 0.3 eV, the lowest energy that is looked at, so no onset is given. A clear window, in which it stays under 1 just above the plasmon, is looked for only where the plasmon lies under 5 eV.", "At 633 nm, by axis, ε is −1.9 + 15i along a, 13 + 12i along b and 1.5 + 22i along c. Depending on the polarisation, it reflects 52% along a, 41% along b and 54% along c, a contrast of 13 points.", "The absorption of a small sphere of it in water has no strong, clear peak between 0.5 and 5 eV, but rises to 73 μm² per μm³ by 5 eV. The sphere's plasmon needs ε₁ near −3.5 and a small ε₂.", "From 0.3 eV, the lowest energy that is looked at, to 0.56 eV the crystal is hyperbolic: ε₁ is negative for one polarisation and positive for another, and in both larger in size than ε₂. The loss matters least at 0.45 eV, where ε is −40 + 30i along a, 15 + 11i along b and −1.0 + 23i along c. Its upper end is set by the negative ε₁, and just beyond it ε is −18 + 19i along a."]}, "run_times": {"this_property": ["r²SCAN single point with independent-particle optics (14 atoms, 160 k-points, 40-point k-mesh for the optics, 228 bands, k·p interpolation between the k-points): 2.8 min on 4 vCPUs (Intel Xeon)."]}}